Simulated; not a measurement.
{"formula": "MgCd3Te4", "space_group": "P-43m", "property": "vacancy", "of": {"defect": "Mg vacancy", "charge": 0}, "method": {"name": "r²SCAN+rVV10 supercell, relaxed in a fixed cell", "program": "dft", "known_error": "In 25 pure metals the vacancy's energy was 0.3 eV from the measured one on average and up to 1.1 eV off, and five vacancies other than O's in compounds with a gap were 0.2 to 1.1 eV too low; no alloy or metallic compound was checked, and of magnetic compounds only two oxides, whose O vacancies were 0.3 and 0.9 eV too high."}, "notes": ["It is in a supercell of 64 atoms that repeats every 13.0 Å.", "In the compound the chemical potential of Mg is at most its element's, and wherever it is lower, the vacancy costs less by as much.", "A hybrid might put the form with bonded anions lowest, since a functional without exact exchange favours holes that are spread out. HSE with 34.5% exact exchange and spin–orbit coupling puts the Te–Te pair of CdTe's Cd vacancy 0.52 eV under the tetrahedral form (Kavanagh et al., arXiv:2103.00984).", "This functional tends to spread holes that may really be localised, with a distortion and a deep level, and no starting structure was made to localise a single one.", "Only the neutral defect was calculated, though in a crystal with a gap a charged one may cost less.", "The values leave out spin–orbit coupling.", "The remaining notes are on the crystal's structure and ground state.", "The gap in r²SCAN+rVV10 is typically 20 to 30% too narrow, by our tests.", "With spin–orbit coupling a gap in r²SCAN+rVV10 is usually too narrow, so it needn't be nearer the real one than the gap without."], "caution": "Some of these results are doubtful; see the notes after them.", "values": {"formation_energy_with_its_atom_put_in_its_element_eV": 4.02, "the_same_with_no_atom_moved_eV": 4.28, "element_as": "hcp Mg (space group P6_3/mmc)", "change_of_net_moment_muB": null}, "structure": {"cell": {"a": 6.496}, "sites": [["Mg", "1a", 0, 0, 0], ["Cd", "3c", 0, 0.5, 0.5], ["Te", "4e", 0.2472, 0.2472, 0.2472]], "relaxed_in": "r²SCAN+rVV10", "starting_structure": "an ordered model of a disordered alloy, made by putting other elements into a structure from the Materials Project or the Crystallography Open Database and relaxing it with the learned potential PET-OMat"}, "ground_state": {"method": "r²SCAN+rVV10", "program": "dft", "energy_above_hull_meV_per_atom": 2, "magnetic_order": "none"}, "notes_on_the_results": {"notes": ["The energy with no atom moved is rough, since it adds the gain by relaxing as found on the relaxation's coarser k-points.", "Relaxing moves the nearest atoms: 4 Te by 0.27 Å inwards.", "It has a moment of 0.70 μB. This cell's electrons don't divide between the spins in whole numbers, as a lone defect's would, so its moment is unsure. The crystal's gap in r²SCAN+rVV10 is 1.63 eV, and the vacancy leaves 2.0 holes in the valence band or near it.", "The final run's finer k-points raised the vacancy's energy by 0.10 eV, which is included. A learned potential (PET-OMat) gave DFT its first guess, and found no other low minimum by pushing the atoms around this vacancy. A further starting structure for DFT had a new bond between two of the vacancy's anions. That gave no clearly lower form. Also relaxed: the same site from a starting structure with bonded anions, 0.01 eV higher (its largest move is Te's 0.86 Å and its shortest new contact is Te–Te at 2.82 Å)."]}, "run_times": {"this_property": ["The learned potential PET-OMat, relaxations of a supercell with a vacancy (63 atoms, 1 defect position): 26 s on 16 vCPUs (Intel Xeon).", "r²SCAN+rVV10 relaxation in a fixed cell, 4 runs (4 k-points): from 31 s (64 atoms, 4 steps) to 59 s (63 atoms, 6 steps) on 16 vCPUs (AMD EPYC), summing to 2.7 min.", "r²SCAN+rVV10 single point, 7 runs (63 atoms): from 31 s (4 k-points, spin-polarised) to 2.1 min (3×3×3 k-mesh) on 16 vCPUs (AMD EPYC), summing to 7.9 min.", "r²SCAN+rVV10 single point, 2 runs (8 atoms): 8 s (32 k-points) and 15 s (6×6×6 k-mesh) on 4 vCPUs (AMD EPYC).", "Together these used 3.0 vCPU-hours.", "Its runs, timed or not, include those on the perfect crystal, but not any shared ones behind its element's energy."]}}